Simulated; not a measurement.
{"formula": "Y6As3PSe2", "space_group": "C2/m", "property": "optical response and colour of a metal", "method": {"name": "r²SCAN", "program": "dft", "known_error": "In our tests on 21 metals, its reflectance near 633 nm missed the measured one by 4 percentage points in the median, but by 19 to 28 in copper, TiN and AuAl₂, and in an earlier test by 38 in VN."}, "notes": ["The spectrum is that of independent particles, without local fields or spin–orbit coupling. The free electrons' damping isn't calculated, but taken as 0.1 eV. The transitions between bands are smeared by 0.1 eV, and their lifetimes, which would smooth peaks and dips, are left out.", "A reflectance is a flat surface's at normal incidence, and the colour is that of its mirror reflection in daylight. They and ε are means over polarisations. The film is free-standing and has that mean ε, and the sunlight is AM1.5G. The sphere is far smaller than the wavelength, and a value for a range is a mean over photon energy.", "The lowest plasmon is taken as the first energy at which ε₁ rises through zero with an ε₂ under 2, or under 5 if that zero is sharp. The strongest peak of energy loss can lie far higher."], "structure": {"cell": {"a": 17.81, "b": 4.082, "c": 8.183, "beta": 103.17}, "sites": [["Y", "4i", 0.1627, 0, 0.0904], ["Y", "4i", 0.1633, 0, 0.5743], ["Y", "4i", 0.4976, 0, 0.7421], ["As", "2a", 0, 0, 0], ["As", "4i", 0.3313, 0, 0.6663], ["P", "2c", 0, 0, 0.5], ["Se", "4i", 0.3325, 0, 0.1644]], "relaxed_in": "r²SCAN", "starting_structure": "a calculated one from the Alexandria database"}, "values": {"unscreened_plasma_energy_of_free_electrons_eV": 4.14, "least_unscreened_plasma_energy_over_polarisations_eV": 4.0, "polarisation_of_plasmon_and_onset": "none, as they are those of the mean ε", "lowest_plasmon_eV": 1.39, "interband_onset_eV": null, "width_of_clear_window_above_plasmon_eV": 0.35, "reflectance_percent": {"450 nm": 32, "550 nm": 26, "633 nm": 24, "650 nm": 23}, "permittivity_at_633_nm": {"ε1": 7.2, "ε2": 3.3}, "interband_ε2": {"0.5 eV": 8.4, "0.75 eV": 1.9, "1 eV": 0.84, "1.25 eV": 0.69, "1.5 eV": 0.5, "2 eV": 3.4, "3 eV": 8.2, "5 eV": 8.8}, "colour_CIELAB": {"L*": 58, "a*": 0, "b*": -8, "C*": 8}, "sunlight_absorbed_by_an_opaque_piece_percent": 60, "daylight_through_a_10_nm_film_percent": 60, "width_of_hyperbolic_range_eV": 0.0, "absorption_of_a_small_sphere_in_water_um2_per_um3": {"400 to 700 nm": 8.5, "700 to 1350 nm": 18}, "mean_interband_ε2_from_800_to_2500_nm": 1.6}, "ground_state": {"method": "r²SCAN", "program": "dft", "energy_above_hull_meV_per_atom": 9, "magnetic_order": "none"}, "notes_on_the_results": {"notes": ["The free electrons' plasma energy is 4.14 eV (4.3 along b, 4.1 along a and 4.0 perpendicular to the ab plane). With the transitions between bands, the lowest plasmon lies at 1.39 eV, where the mean ε₁ rises through zero and ε₂, with the free electrons' part, is 1.2.", "Up to 8 eV, the mean ε₂ of the transitions between bands has a local peak of 8.9 at 4.7 eV. It is already over 1 at 0.3 eV, the lowest energy that is looked at, so no onset is given. But it falls under 1 higher up. Counting only energies below 5 eV, it stays there longest from 0.92 eV, and that stretch ends at 1.74 eV. It stays under 1 from the plasmon up to 1.74 eV, which is a clear window of 0.35 eV.", "Between 0.5 and 5 eV, a small sphere of it in water absorbs with its most prominent peak at 1.22 eV, where its cross-section for each volume is 76 μm² per μm³ and ε is −3.6 + 1.4i for the polarisation that absorbs most. The sphere's plasmon needs ε₁ near −3.5 and a small ε₂.", "From 6.35 eV to 6.67 eV, ε₁ is negative for one polarisation and positive for another. But to count as hyperbolic it has to be larger in size than ε₂ in both, and no such range is 0.05 eV wide. Within that stretch it comes nearest at 6.46 eV, where ε is −0.57 + 8.5i along b and 0.48 + 7.4i at 37° from c."]}, "run_times": {"this_property": ["r²SCAN single point with independent-particle optics (12 atoms, 240 k-points, 120-point k-mesh for the optics, 186 bands, k·p interpolation between the k-points): 67 s on 16 vCPUs (AMD EPYC)."]}}